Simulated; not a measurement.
{"formula": "Sr2CeRhO6", "space_group": "P2_1/c", "property": "orbital make-up of the electronic states", "method": {"name": "r²SCAN, with Löwdin's projections of the states", "program": "our DFT code", "known_error": "In our tests on 61 crystals, our DFT code and VASP agreed within 0.05 eV on a centre and 1 point on a share nine times in ten, but another choice of orbitals often changes a share by 10 to 60% of itself, and typically moves a centre by 0.1 eV, or by 0.3 for an early metal's d and 0.7 for a metal's p."}, "notes": ["Our DFT code projects the states on free atoms' orbitals, made orthogonal by Löwdin's method, and our own script averages over energy, so counts and shares are approximate.", "A shell's centre is the mean energy of the middle 80% of its filled states, over all its element's atoms, and its marks are the means around their 10% and 90% points. Its count includes its share of the bonds, so a formally empty shell has one too.", "What a shell has below the lowest energy that is counted, as in the 2s bands of N, O and F, is left out, so its count can be short.", "Energies are from the valence-band top, and states are counted down to −12 eV. A shell may have gaps between its marks, so its centre is a mean and needn't be a level. Weight in a distant band can pull a mark far out, and the centre too.", "The shares of the highest filled and the lowest empty state are means over any states that are degenerate with them. Those within 0.3 eV can differ, since a flatter band nearby can outweigh that state.", "The rest of the states lies in shells that aren't named, such as most elements' outer s, or in no orbital, as between the atoms. Most metals' empty p shells aren't projected on, so their neighbours' counts and shares take in part of that weight.", "The empty d shell of Sr is projected on for the shares, and not for the counts.", "The d shells of Sr and Ce are wide enough to take in part of the neighbours' states, so their weight in the filled states can be too high.", "These states are calculated without spin–orbit coupling, which would split Ce 4f.", "The remaining notes are on the crystal's structure and ground state.", "r²SCAN leaves the 4f electron of trivalent Ce at the Fermi level, which can make an insulator a metal. A partly filled 4f shell has several states in r²SCAN, and a calculation can end in one that is up to 0.1 eV per atom above the lowest.", "r²SCAN can choose the wrong magnetic order, or give one to a crystal that really has none."], "caution": "The crystal's structure or ground state is in some doubt; see the notes after the results.", "values": {"filled_shells": {"Ce 5d": {"electrons_per_atom": 1.6, "centre_eV": -3.77, "lower_mark_eV": -5.7, "upper_mark_eV": -1.8}, "Ce 4f": {"electrons_per_atom": 1.0, "centre_eV": -2.26, "lower_mark_eV": -4.2, "upper_mark_eV": -0.6}, "Rh 4d": {"electrons_per_atom": 6.9, "centre_eV": -3.43, "lower_mark_eV": -5.7, "upper_mark_eV": -0.4}, "O 2p": {"electrons_per_atom": 4.9, "centre_eV": -3.07, "lower_mark_eV": -5.2, "upper_mark_eV": -1.5}}, "shares_within_0.3_eV_of_the_valence_band_top_percent": {"Rh 4d": 53, "O 2p": 39, "Ce 4f": 4, "Sr 4d": 2, "Ce 5d": 1, "the rest": 2}, "shares_within_0.3_eV_of_the_conduction_band_bottom_percent": {"Rh 4d": 57, "O 2p": 31, "Ce 4f": 6, "Sr 4d": 2, "Ce 5d": 1, "the rest": 2}, "shares_of_the_highest_filled_state_percent": {"Rh 4d": 53, "O 2p": 43, "Sr 4d": 2, "Ce 5d": 1, "the rest": 1}, "shares_of_the_lowest_empty_state_percent": {"Rh 4d": 59, "O 2p": 27, "Ce 4f": 7, "Sr 4d": 4, "Ce 5d": 1, "the rest": 1}, "other_spins_edge_below_the_valence_band_top_eV": 0.25, "other_spins_edge_above_the_conduction_band_bottom_eV": 1.3, "top_and_bottom_have_opposite_spins": false}, "structure": {"cell": {"a": 5.834, "b": 5.85, "c": 10.016, "beta": 125.11}, "sites": [["Sr", "4e", 0.2625, 0.0343, 0.7518], ["Ce", "2a", 0, 0, 0], ["Rh", "2d", 0.5, 0, 0.5], ["O", "4e", 0.1896, 0.0168, 0.2661], ["O", "4e", 0.2693, 0.7095, 0.0413], ["O", "4e", 0.3409, 0.2314, 0.0415]], "relaxed_in": "r²SCAN", "starting_structure": "a calculated one from the Alexandria database"}, "ground_state": {"method": "r²SCAN", "program": "our DFT code", "energy_above_hull_meV_per_atom": 25, "magnetic_order": "ferromagnetic"}, "notes_on_the_results": {"notes": ["The remaining notes are on the crystal's structure and ground state.", "Without a U, the gap in r²SCAN of a compound with moments on an open d shell can be several times too narrow.", "The ground state leaves out spin–orbit coupling, which is strong on Rh, and can change or remove the moments, and with them the order and any gap."]}, "run_times": {"this_property": ["Our DFT code, r²SCAN single point with density of states, 2 runs (20 atoms, 180 k-points, 700-point k-mesh for the density of states, spin-polarised): 3.0 to 4.3 min each on 16 vCPUs (Intel Xeon).", "Of these, the runs added for the analysis of the shells (methods run: r²SCAN) used 69 vCPU-minutes.", "Of these, the runs added for the analysis of the band edges (methods run: r²SCAN) used 48 vCPU-minutes.", "A calculation may also rest on runs that weren't added for it."]}}